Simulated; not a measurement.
{"material": "amorphous C₈₃H₁₇ at 1.867 g/cm³", "family": "covalent amorphous films", "design": {"base": "C", "second": "H", "second_percent": 17, "third": null, "third_percent": 0, "fourth": null, "fourth_percent": 0, "packing": 60}, "nominal_atomic_percent": {"C": 83.0, "H": 17.0}, "method": "Learned potentials (NEPs) cooled 6 melts of about 115 atoms (starting temperature 4000 K) at 35 to 560 K/ps, at the design's density. Of several coolings of each, the amorphous one of lowest energy was annealed by the learned potential PET-MAD. The amorphous ones were 5 from NEP89. r²SCAN+rVV10 then relaxed each glass's atoms at 0 K. Springs hindered gas molecules from forming while it was hot, and where there is Si they also hinder any O from bonding to C or H. The density is an input. So fast a quench leaves far more dangling bonds than a real film has, and the composition may really crystallise or unmix. VASP then calculated the cells in r²SCAN+rVV10 at one k-point, without spin. A cell counts as relaxed if no force is over 0.15 eV/Å. A learned potential proposes how the ions follow a strain or a field, and directions in which it slides are pinned. That can leave one cell's modulus a fifth too high. The moduli are Voigt's averages, an upper bound. Neighbours are counted within 0.4 Å of the sum of their covalent radii but not across four-membered rings, and their means are over the atoms other than hydrogen. The mean bond length averages each kind of bond's median, and leaves out bonds to hydrogen. The formation energy is from the elements' crystals and molecules, whose runs had their own cutoff and k-meshes, with no correction. The electrons' responses are plain r²SCAN's. The spectrum is of independent electrons on a finer mesh, with the empty bands raised by HSE06's shift. The index is at 633 nm, from ε∞ in a finite field, with that spectrum's dispersion. A defect's absorption can pull a cell's index below √ε∞.", "check_against_measurements": {"summary": "Against measurements on deposited films, at their measured densities, this method's mean error, and its root-mean-square error in a change, were: Young's modulus 15% high and 31% (9 cases, and 4 with no value); index 31% high and 76% (10 cases, and 7 with no value); dielectric constant κ 4% low and 23% (13 cases, and 1 with no value). Over amorphous materials of all sorts, they were 1% high and 2% for 50 bond lengths, and 1% high and 13% for 53 coordination numbers. The index did no better than predicting no change. No formation energy or thermal conductivity was compared.", "properties": {"Young's modulus": {"bar": "missed, with an error in a change of 31%, against a bar of 22% and 143% for predicting no change", "least_change_taken_as_resolved": "37%"}, "dielectric constant κ": {"bar": "missed, with an error in a change of 23%, against a bar of 15% and 40% for predicting no change", "least_change_taken_as_resolved": "27%"}, "mean bond length": {"bar": "missed, with an error in a change of 2.7% among films, against a bar of 2% and 22% for predicting no change", "least_change_taken_as_resolved": "4%"}, "mean coordination number": {"bar": "missed, with an error in a change of 13% (15% among films), against a bar of 10% and 69% for predicting no change", "least_change_taken_as_resolved": "17%"}}, "failed": {"refractive index": "an error in a change of 76%, against a bar of 3.5% and 18% for predicting no change"}}, "caution": "Some of these results are doubtful; see the notes after them.", "density_g_per_cm3": {"mean": 1.867, "standard_error": 0.0, "cells": 5}, "youngs_modulus_gpa": {"mean": 158.744, "standard_error": 4.814, "cells": 5}, "mean_coordination": {"mean": 3.117, "standard_error": 0.031, "cells": 5}, "mean_bond_length_angstrom": {"mean": 1.44, "standard_error": 0.006, "cells": 5}, "formation_energy_ev_per_atom": {"mean": 0.409, "standard_error": 0.014, "cells": 5}, "pressure_gpa": {"mean": -0.069, "standard_error": 0.698, "cells": 5}, "reuss_lower_bound_on_youngs_modulus_gpa": 116.284, "neighbours": {"C": {"C": {"number": 2.912, "median_distance_angstrom": 1.44}, "H": {"number": 0.205, "median_distance_angstrom": 1.088}}, "H": {"C": {"number": 1.0, "median_distance_angstrom": 1.088}}}, "notes_on_the_results": {"remarks": ["1 of the 6 melts ended with crystallites or stacked layers, and is left out.", "Cell 1 gave no response to a field. Its gap in r²SCAN is under 0.25 eV, which is too narrow for a finite field.", "Cell 3 gave no response to a field. Its gap in r²SCAN is under 0.25 eV, which is too narrow for a finite field.", "Cell 4 gave no response to a field. Its gap in r²SCAN is under 0.25 eV, which is too narrow for a finite field.", "HSE06's highest filled and lowest empty levels at Γ, which may be a defect's, lie 0.56, 0.50, 0.23 eV apart in the cells. It puts the six levels on each side of the gap 0.49 eV further apart, on average, than r²SCAN does."]}, "run_times": ["melt and quenches on learned NEPs in LAMMPS, and an anneal on PET-MAD-S 1.6, 6 runs (110 to 117 atoms): 5,943 to 7,850 s each on 4 vCPUs (AMD EPYC).", "r²SCAN+rVV10 relaxation in VASP, 5 runs (110 to 117 atoms): 297 to 909 s each on 16 vCPUs (AMD EPYC, Intel Xeon).", "a step, with no result, 3 runs: 48 to 79 s each on 16 vCPUs (AMD EPYC, Intel Xeon).", "r²SCAN+rVV10 elastic constants in VASP, 5 runs (110 to 117 atoms): 565 to 932 s each on 16 vCPUs (AMD EPYC, Intel Xeon).", "HSE06 levels in VASP, 3 runs (116 to 117 atoms): 67 to 111 s each on 16 vCPUs (AMD EPYC, Intel Xeon).", "r²SCAN optical spectrum in VASP, 3 runs (116 to 117 atoms): 314 to 498 s each on 16 vCPUs (AMD EPYC, Intel Xeon)."]}